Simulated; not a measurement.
{"formula": "C20H10Cl6O2", "space_group": "P-1", "property": "electric field gradients and quadrupole couplings", "method": {"name": "r²SCAN+rVV10", "program": "dft", "known_error": "In our tests on 74 crystals, 83 quadrupole couplings of various elements lay typically 10% from the measured ones, and within 25% four times in five, though small ones can be far off."}, "notes": ["The gradients are for atoms at rest. Vzz is the tensor's principal value of largest size. A coupling is the size of eQVzz/h, for the isotope's tabulated quadrupole moment Q (Stone, IAEA, INDC(NDS)-0833, 2021). A site's number counts its element's sites in the structure's order.", "Our tests had no ²H. Where water or a CH₃, NH₃ or NH₄ group turns, a measured coupling is an average, and can be far smaller."], "caution": "Some of these results are doubtful; see the notes after them.", "values": {"sites": {"C1": {"Vzz_1e21_V_per_m2": 2.58, "asymmetry": 0.2}, "C2": {"Vzz_1e21_V_per_m2": 2.58, "asymmetry": 0.22}, "C3": {"Vzz_1e21_V_per_m2": -3.56, "asymmetry": 0.57}, "C4": {"Vzz_1e21_V_per_m2": 2.73, "asymmetry": 0.07}, "C5": {"Vzz_1e21_V_per_m2": 2.92, "asymmetry": 0.06}, "C6": {"Vzz_1e21_V_per_m2": -2.82, "asymmetry": 0.31}, "C7": {"Vzz_1e21_V_per_m2": 2.13, "asymmetry": 0.78}, "C8": {"Vzz_1e21_V_per_m2": -2.88, "asymmetry": 0.49}, "C9": {"Vzz_1e21_V_per_m2": 4.16, "asymmetry": 0.1}, "C10": {"Vzz_1e21_V_per_m2": -3.66, "asymmetry": 0.57}, "C11": {"Vzz_1e21_V_per_m2": 2.82, "asymmetry": 0.27}, "C12": {"Vzz_1e21_V_per_m2": 2.48, "asymmetry": 0.19}, "C13": {"Vzz_1e21_V_per_m2": 2.95, "asymmetry": 0.09}, "C14": {"Vzz_1e21_V_per_m2": 2.87, "asymmetry": 0.06}, "C15": {"Vzz_1e21_V_per_m2": 1.97, "asymmetry": 0.95}, "C16": {"Vzz_1e21_V_per_m2": 3.97, "asymmetry": 0.14}, "C17": {"Vzz_1e21_V_per_m2": 3.95, "asymmetry": 0.27}, "C18": {"Vzz_1e21_V_per_m2": 1.5, "asymmetry": 0.38}, "C19": {"Vzz_1e21_V_per_m2": -1.53, "asymmetry": 0.69}, "C20": {"Vzz_1e21_V_per_m2": 3.22, "asymmetry": 0.05}, "H1": {"Vzz_1e21_V_per_m2": 2.85, "asymmetry": 0.06, "isotope": "2H", "quadrupole_coupling_size_MHz": 0.197, "highest_NQR_line_MHz": 0.151}, "H2": {"Vzz_1e21_V_per_m2": 2.87, "asymmetry": 0.06, "isotope": "2H", "quadrupole_coupling_size_MHz": 0.198, "highest_NQR_line_MHz": 0.152}, "H3": {"Vzz_1e21_V_per_m2": 2.8, "asymmetry": 0.07, "isotope": "2H", "quadrupole_coupling_size_MHz": 0.194, "highest_NQR_line_MHz": 0.149}, "H4": {"Vzz_1e21_V_per_m2": 2.8, "asymmetry": 0.07, "isotope": "2H", "quadrupole_coupling_size_MHz": 0.193, "highest_NQR_line_MHz": 0.148}, "H5": {"Vzz_1e21_V_per_m2": 2.86, "asymmetry": 0.06, "isotope": "2H", "quadrupole_coupling_size_MHz": 0.198, "highest_NQR_line_MHz": 0.151}, "H6": {"Vzz_1e21_V_per_m2": 2.87, "asymmetry": 0.06, "isotope": "2H", "quadrupole_coupling_size_MHz": 0.198, "highest_NQR_line_MHz": 0.152}, "H7": {"Vzz_1e21_V_per_m2": 2.83, "asymmetry": 0.06, "isotope": "2H", "quadrupole_coupling_size_MHz": 0.195, "highest_NQR_line_MHz": 0.15}, "H8": {"Vzz_1e21_V_per_m2": 2.84, "asymmetry": 0.08, "isotope": "2H", "quadrupole_coupling_size_MHz": 0.196, "highest_NQR_line_MHz": 0.151}, "H9": {"Vzz_1e21_V_per_m2": 2.73, "asymmetry": 0.02, "isotope": "2H", "quadrupole_coupling_size_MHz": 0.188, "highest_NQR_line_MHz": 0.142}, "H10": {"Vzz_1e21_V_per_m2": 2.78, "asymmetry": 0.02, "isotope": "2H", "quadrupole_coupling_size_MHz": 0.192, "highest_NQR_line_MHz": 0.145}, "O1": {"Vzz_1e21_V_per_m2": -17.7, "asymmetry": 0.33, "isotope": "17O", "quadrupole_coupling_size_MHz": 10.9, "highest_NQR_line_MHz": 3.21}, "O2": {"Vzz_1e21_V_per_m2": -18.3, "asymmetry": 0.36, "isotope": "17O", "quadrupole_coupling_size_MHz": 11.3, "highest_NQR_line_MHz": 3.32}, "Cl1": {"Vzz_1e21_V_per_m2": 36.4, "asymmetry": 0.33, "Vzz_axis": "towards a neighbouring C", "isotope": "35Cl", "quadrupole_coupling_size_MHz": 72.0, "highest_NQR_line_MHz": 36.6}, "Cl2": {"Vzz_1e21_V_per_m2": 36.6, "asymmetry": 0.29, "Vzz_axis": "towards a neighbouring C", "isotope": "35Cl", "quadrupole_coupling_size_MHz": 72.2, "highest_NQR_line_MHz": 36.6}, "Cl3": {"Vzz_1e21_V_per_m2": 36.7, "asymmetry": 0.04, "Vzz_axis": "towards a neighbouring C", "isotope": "35Cl", "quadrupole_coupling_size_MHz": 72.6, "highest_NQR_line_MHz": 36.3}, "Cl4": {"Vzz_1e21_V_per_m2": 35.7, "asymmetry": 0.15, "Vzz_axis": "towards a neighbouring C", "isotope": "35Cl", "quadrupole_coupling_size_MHz": 70.5, "highest_NQR_line_MHz": 35.4}, "Cl5": {"Vzz_1e21_V_per_m2": 35.2, "asymmetry": 0.16, "Vzz_axis": "towards a neighbouring C", "isotope": "35Cl", "quadrupole_coupling_size_MHz": 69.5, "highest_NQR_line_MHz": 34.9}, "Cl6": {"Vzz_1e21_V_per_m2": 38.6, "asymmetry": 0.03, "Vzz_axis": "towards a neighbouring C", "isotope": "35Cl", "quadrupole_coupling_size_MHz": 76.3, "highest_NQR_line_MHz": 38.1}}}, "structure": {"cell": {"a": 8.462, "b": 9.524, "c": 12.609, "alpha": 105.23, "beta": 99.07, "gamma": 101.57}, "sites": [["C", "2i", 0.0419, 0.0412, 0.159], ["C", "2i", 0.0244, 0.8017, 0.6782], ["C", "2i", 0.0795, 0.174, 0.2473], ["C", "2i", 0.104, 0.0672, 0.8568], ["C", "2i", 0.1694, 0.9114, 0.6948], ["C", "2i", 0.1834, 0.6689, 0.1987], ["C", "2i", 0.2123, 0.0437, 0.7851], ["C", "2i", 0.2314, 0.8006, 0.2843], ["C", "2i", 0.2791, 0.6342, 0.1105], ["C", "2i", 0.3224, 0.4589, 0.6087], ["C", "2i", 0.3294, 0.3128, 0.5569], ["C", "2i", 0.3351, 0.5105, 0.7239], ["C", "2i", 0.3478, 0.2178, 0.622], ["C", "2i", 0.3552, 0.4145, 0.7881], ["C", "2i", 0.3625, 0.2674, 0.7388], ["C", "2i", 0.3812, 0.92, 0.2961], ["C", "2i", 0.3792, 0.7706, 0.0877], ["C", "2i", 0.3744, 0.16, 0.8089], ["C", "2i", 0.4532, 0.241, 0.9366], ["C", "2i", 0.4626, 0.9029, 0.1954], ["H", "2i", -0.0056, 0.6971, 0.61], ["H", "2i", 0.1241, 0.0242, 0.1019], ["H", "2i", 0.1337, 0.1698, 0.9272], ["H", "2i", 0.2531, 0.8895, 0.6391], ["H", "2i", 0.3222, 0.2736, 0.4672], ["H", "2i", 0.3269, 0.6238, 0.7628], ["H", "2i", 0.3501, 0.1039, 0.5792], ["H", "2i", 0.3604, 0.4561, 0.8774], ["H", "2i", 0.4149, 0.1662, 0.9852], ["H", "2i", 0.4394, 0.3523, 0.9763], ["O", "2i", 0.2694, 0.5072, 0.0546], ["O", "2i", 0.4331, 0.0275, 0.38], ["Cl", "2i", 0.015, 0.532, 0.1878], ["Cl", "2i", 0.1252, 0.8357, 0.3882], ["Cl", "2i", 0.2314, 0.7993, 0.9822], ["Cl", "2i", 0.2577, 0.3115, 0.2627], ["Cl", "2i", 0.2961, 0.5798, 0.5294], ["Cl", "2i", 0.4892, 0.0771, 0.166]], "relaxed_in": "r²SCAN+rVV10", "starting_structure": "a measured one from the Crystallography Open Database"}, "ground_state": {"method": "r²SCAN+rVV10", "program": "dft", "energy_above_hull_meV_per_atom": 305, "magnetic_order": "none"}, "notes_on_the_results": {"notes": ["By Löwdin's projections, Cl2's p orbital along the axis of Vzz holds 1.24 electrons, and the two across it 1.91 each on average; Cl3's p orbital along the axis of Vzz holds 1.26 electrons, and the two across it 1.94 each on average; Cl6's p orbital along the axis of Vzz holds 1.25 electrons, and the two across it 1.94 each on average. These counts move charge from anions to cations, so they compare only between sites with like neighbours, and to about 0.03 electron. In our tests such counts followed large changes of a gradient, but not always those of about 10%.", "Where the asymmetry is near 1, Vzz's sign and axis say little.", "The remaining notes are on the crystal's structure and ground state.", "Its volume ends 6% smaller than in the measured structure from which it began. The calculation leaves out thermal and zero-point expansion.", "In our tests on crystals of molecules, so narrow a gap in r²SCAN+rVV10 was typically 25 to 40% narrower than HSE06's, which may itself be too narrow."]}, "run_times": {"this_property": ["r²SCAN+rVV10 single point with electric field gradients (76 atoms, 48 k-points): 63 s on 16 vCPUs (Intel Xeon).", "r²SCAN+rVV10 single point (76 atoms, 48 k-points): 1.8 min on 16 vCPUs (Intel Xeon).", "Together these used 45 vCPU-minutes."]}}